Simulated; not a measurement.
{"formula": "CaMn4Se8", "space_group": "R-3m", "property": "Bader charges", "method": {"name": "r²SCAN, with Bader's analysis of the density", "program": "our DFT code", "known_error": "In our tests on over 100 crystals, our DFT code's and VASP's mean charges of an element differed by 0.01 e in the median, and by about 0.3 e at most, in perchlorates, where our DFT code's match a calculation with all the electrons."}, "notes": ["Sites are numbered by element in the order of the structure's list, and are given only where an element's atoms differ by 0.05 e or more.", "A Bader charge is not an oxidation state: in a salt it's usually smaller, and in an alloy it also counts how the atoms share the space.", "Our own script averages the atoms' charges, and gives any maximum of the density on a bond between two like atoms of a non-metal or metalloid to those atoms.", "Electrons between the atoms, as in an electride, count as an atom's unless the density has a maximum there.", "The remaining notes are on the crystal's structure and ground state.", "Without a U, r²SCAN can turn an insulating sulfide or selenide with moments into a metal, as r²SCAN did GaV₄S₈ in our tests, though most such metals had no gap in HSE06 either.", "r²SCAN can give a metal moments that are too large, or that the real one lacks, and can choose the wrong order."], "caution": "The crystal's structure or ground state is in some doubt; see the notes after the results.", "values": {"mean_charges_e": {"Ca": 1.51, "Mn": 1.2, "Se": -0.79}, "charges_of_unlike_sites_e": {"Se1": -0.63, "Se2": -0.84}, "mean_basin_volumes_Å3": {"Ca": 14.5, "Mn": 10.7, "Se": 32.8}}, "structure": {"cell": {"a": 7.333, "c": 20.862}, "sites": [["Ca", "3a", 0, 0, 0], ["Mn", "3b", 0, 0, 0.5], ["Mn", "9d", 0.5, 0, 0.5], ["Se", "6c", 0, 0, 0.2323], ["Se", "18h", 0.1627, 0.8373, 0.0988]], "relaxed_in": "r²SCAN", "starting_structure": "a calculated one from the Alexandria database"}, "ground_state": {"method": "r²SCAN", "program": "our DFT code", "energy_above_hull_meV_per_atom": 57, "magnetic_order": "ferromagnetic", "kind_of_order_is_decided_in_this_method": false}, "notes_on_the_results": {"notes": ["The remaining notes are on the crystal's structure and ground state.", "The magnetic order is undecided, since the lowest states are too close to rank with confidence.", "The Mn ions lie on a symmetry axis and, by a rough count from the net moment, may have their d level partly filled, and no run started from a Jahn–Teller distortion that alternates from ion to ion. So r²SCAN could have missed a gap that needs such a distortion, or an order of the orbitals or charges."]}, "run_times": {"this_property": ["Our DFT code, r²SCAN single point with Bader charges (13 atoms, 400 k-points, spin-polarised): 62 s on 16 vCPUs (Intel Xeon)."]}}